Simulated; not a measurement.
{"formula": "Zr2Ti2SbAs", "space_group": "I4mm", "property": "orbital make-up of the electronic states", "method": {"name": "r²SCAN, with Löwdin's projections of the states", "program": "our DFT code", "known_error": "In our tests on 61 crystals, our DFT code and VASP agreed within 0.05 eV on a centre and 1 point on a share nine times in ten, but another choice of orbitals often changes a share by 10 to 60% of itself, and typically moves a centre by 0.1 eV, or by 0.3 for an early metal's d and 0.7 for a metal's p."}, "notes": ["Our DFT code projects the states on free atoms' orbitals, made orthogonal by Löwdin's method, and our own script averages over energy, so counts and shares are approximate.", "A shell's centre is the mean energy of the middle 80% of its filled states, over all its element's atoms, and its marks are the means around their 10% and 90% points. Its count includes its share of the bonds, so a formally empty shell has one too.", "Energies are from the Fermi level, and states are counted down to −17 eV. A shell may have gaps between its marks, so its centre is a mean and needn't be a level. Weight in a distant band can pull a mark far out, and the centre too.", "Densities of states are of both spins, and are converged to about 5%, except beside narrow peaks and in dips. Those at the Fermi level are averaged over about 0.1 eV, so beside a steep edge they take in its tail.", "The rest of the states lies in shells that aren't named, such as most elements' outer s, or in no orbital, as between the atoms. Most metals' empty p shells aren't projected on, so their neighbours' counts and shares take in part of that weight.", "These states are calculated without spin–orbit coupling, which would split Sb 5p."], "structure": {"cell": {"a": 3.874, "c": 15.305}, "sites": [["Zr", "2a", 0, 0, 0], ["Zr", "2a", 0, 0, 0.3607], ["Ti", "4b", 0, 0.5, 0.1693], ["Sb", "2a", 0, 0, 0.804], ["As", "2a", 0, 0, 0.5454]], "relaxed_in": "r²SCAN", "starting_structure": "a calculated one from the Open Quantum Materials Database"}, "values": {"filled_shells": {"Zr 4d": {"electrons_per_atom": 3.2, "centre_eV": -2.18, "lower_mark_eV": -6.1, "upper_mark_eV": -0.5}, "Ti 3d": {"electrons_per_atom": 3.0, "centre_eV": -1.34, "lower_mark_eV": -4.3, "upper_mark_eV": -0.2}, "Sb 5s": {"electrons_per_atom": 1.4, "centre_eV": -10.57, "lower_mark_eV": -11.2, "upper_mark_eV": -8.8}, "Sb 5p": {"electrons_per_atom": 3.7, "centre_eV": -3.92, "lower_mark_eV": -5.5, "upper_mark_eV": -2.4}, "As 4s": {"electrons_per_atom": 1.5, "centre_eV": -12.04, "lower_mark_eV": -12.5, "upper_mark_eV": -10.8}, "As 4p": {"electrons_per_atom": 3.8, "centre_eV": -4.18, "lower_mark_eV": -5.5, "upper_mark_eV": -2.9}}, "states_at_the_fermi_level_per_eV_per_atom": 0.52, "mean_states_per_eV_per_atom_in_ranges_from_the_fermi_level": {"−1.5 to 0 eV": 0.88, "−0.3 to 0 eV": 0.7, "0 to 0.3 eV": 0.44, "0 to 1.5 eV": 0.65}, "shares_at_the_fermi_level_percent": {"Ti 3d": 60, "Zr 4d": 31, "Sb 5p": 1, "As 4p": 1, "the rest": 5}, "states_at_the_fermi_level_per_eV_per_atom_of_its_element": {"Zr 4d": 0.49, "Ti 3d": 0.94, "Sb 5s": 0.004, "Sb 5p": 0.046, "As 4s": 0.004, "As 4p": 0.042}}, "ground_state": {"method": "r²SCAN", "program": "our DFT code", "energy_above_hull_meV_per_atom": 21, "magnetic_order": "none"}, "notes_on_the_results": {"notes": ["Within 1.5 eV of the Fermi level the density of states, per eV and atom and averaged over about 0.1 eV, is highest (1.29) at −0.80 eV. It stays above half of that from −1.83 to −0.08 eV, which reaches beyond those 1.5 eV. Within 1.5 eV of the Fermi level it is lowest (0.43) at +0.15 eV."]}, "run_times": {"this_property": ["Our DFT code, r²SCAN single point with density of states (6 atoms, 10×10×10 k-mesh, 18×18×18 k-mesh for the density of states): 26 s on 16 vCPUs (AMD EPYC)."]}}